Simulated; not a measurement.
{"formula": "FePt", "space_group": "P4/mmm", "property": "shifts of the vibrations at Γ with pressure", "method": {"name": "harmonic modes at Γ, from force constants by displacements in r²SCAN, in cells with 2% less and more volume, with the shape and atoms relaxed, in the same magnetic order", "program": "The DFT code, with our own scripts for the modes and their slopes", "known_error": "In our only test on a metal, Sb, the slope was nearly twice the measured one, while in 14 insulators without moments, half of 62 measured slopes, all under 10 cm⁻¹ per GPa, were met within 0.4."}, "notes": ["A Grüneisen parameter is −d ln ν/d ln V, and a slope is that times the frequency over the bulk modulus, both at zero pressure and 0 K.", "In our tests, two codes' Grüneisen parameters differed by up to 0.15 for lines above 170 cm⁻¹, and mostly by up to 0.4 for those from 90 to 150, and none under 90 was compared. For a line near 90 cm⁻¹ that pressure softens fast, they were −5.9 and −4.4.", "The k-points can move a metal's low modes far: in our tests a denser mesh raised one by half in one metal, and made a large imaginary one real in another.", "The values leave out spin–orbit coupling.", "The remaining notes are on the crystal's structure and ground state.", "r²SCAN can give a metal moments that are too large, or that the real one lacks, and can choose the wrong order."], "caution": "Some of these results are doubtful; see the notes after them.", "structure": {"cell": {"a": 2.732, "c": 3.726}, "sites": [["Fe", "1a", 0, 0, 0], ["Pt", "1d", 0.5, 0.5, 0.5]], "relaxed_in": "r²SCAN", "starting_structure": "a measured one from the Crystallography Open Database"}, "values": {"highest_mode_slope_cm-1_per_GPa": 2.7, "highest_mode_gruneisen_parameter": 2.48, "least_gruneisen_parameter_of_modes_from_50_cm-1": 2.48, "modes": [{"frequency_cm-1": 162, "symmetry": "Eu", "allowed_in": "infrared", "gruneisen_parameter": 2.5, "slope_cm-1_per_GPa": 1.9, "kinetic_energy_and_motion": "Fe 78%, Pt 22%"}, {"frequency_cm-1": 240, "symmetry": "A2u", "allowed_in": "infrared", "gruneisen_parameter": 2.48, "slope_cm-1_per_GPa": 2.7, "kinetic_energy_and_motion": "Fe 78%, Pt 22%"}], "bulk_modulus_GPa": 219, "percent_change_of_axes_for_1_percent_of_volume": {"a": 0.34, "c": 0.33}}, "measured": ["Measured on FePt (L1_0 tetragonal, P4/mmm): bulk modulus 231 GPa (300 K, high-pressure synchrotron powder XRD)."], "ground_state": {"method": "r²SCAN", "program": "dft", "energy_above_hull_meV_per_atom": 0, "magnetic_order": "ferromagnetic"}, "notes_on_the_results": {"notes": ["If it's really a metal, free electrons largely hide the infrared lines.", "A separate calculation of its harmonic spectrum, by frozen waves, found no imaginary mode at its own wavevectors."]}, "run_times": {"this_property": ["r²SCAN relaxation in a fixed cell, 5 runs (2 atoms, 7,436 k-points, spin-polarised, 1 step): 8 to 12 s each on 16 vCPUs (AMD EPYC), summing to 48 s.", "r²SCAN finite-difference Γ-point phonons with their ground state, 3 runs (2 atoms, 6,936 k-points, spin-polarised): 36 to 82 s each on 16 vCPUs (AMD EPYC), summing to 3.2 min.", "Together these used 64 vCPU-minutes."]}}